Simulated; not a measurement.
{"formula": "NaSmP2S6", "space_group": "P2_1/c", "property": "relaxed structure and ground state", "method": {"name": "PBE", "program": "VASP 6.6.1", "in_general": "The crystal is relaxed with density functional theory in VASP, a plane-wave PAW code, using PBE, a GGA functional, with spin. DFT starts from a learned potential's guess (PET-MAD or PET-OMat) where that lies near the starting structure, and from the starting structure too where the guess goes far. A few collinear magnetic orders are tried wherever a moment survives, and the relaxation keeps the starting symmetry unless such an order lowers it. All this is at 0 K, for perfectly ordered crystals, without zero-point energy, spin–orbit coupling, a Hubbard U or long-range dispersion forces. VASP gives the energies, forces and stresses, and our own optimiser moves the atoms and the cell, with the stress corrected for the finite cutoff.", "caveats": ["Sm's empty 4f level may really lie below the conduction band, and narrow the gap.", "Holding 4f in the core can leave false steps in formation energy against La and Lu, which keep it in the valence. We haven't measured them in PBE. A frozen 4f shell overstates the lanthanides' contraction. In our r²SCAN tests against measured cells, insulators' volumes were typically 2% too large with Pr or Nd and 1 to 2% too small with Dy to Tm, against 0.5% too large with Y, La or Lu.", "Our PAW files hold the 4f electrons of Sm in the core, as those of a trivalent ion, so its 4f moments and levels are left out unless a method treats that shell by name."]}, "notes": ["Sm is calculated as trivalent, with its 4f electrons held in the core, so their moment and levels are left out.", "Holding 4f in the core can leave false steps in formation energy against La and Lu, which keep it in the valence. We haven't measured them in PBE. A frozen 4f shell overstates the lanthanides' contraction. In our r²SCAN tests against measured cells, insulators' volumes were typically 2% too large with Pr or Nd and 1 to 2% too small with Dy to Tm, against 0.5% too large with Y, La or Lu. Sm's empty 4f level may really lie below the conduction band, and narrow the gap."], "structure": {"cell": {"a": 11.987, "b": 7.417, "c": 11.176, "beta": 112.49}, "sites": [["Na", "4e", 0.1459, 0.11, 0.3676], ["Sm", "4e", 0.3488, 0.6096, 0.5867], ["P", "4e", 0.1975, 0.6165, 0.2411], ["P", "4e", 0.3272, 0.1013, 0.745], ["S", "4e", 0.0956, 0.5082, 0.3298], ["S", "4e", 0.1262, 0.7019, 0.0551], ["S", "4e", 0.2226, 0.2058, 0.1252], ["S", "4e", 0.3091, 0.6857, 0.85], ["S", "4e", 0.4092, 0.1854, 0.9329], ["S", "4e", 0.4508, 0.5233, 0.1858]], "relaxed_in": "PBE", "starting_structure": "a measured one from the Crystallography Open Database", "before_relaxation": {"space_group": "P2_1/c", "cell": {"a": 11.579, "b": 7.299, "c": 11.072, "beta": 111.3}, "sites": [["Na", "4e", 0.1397, 0.109, 0.3791], ["Sm", "4e", 0.3461, 0.6099, 0.5906], ["P", "4e", 0.1927, 0.6145, 0.2493], ["P", "4e", 0.3232, 0.1036, 0.7495], ["S", "4e", 0.0879, 0.5068, 0.3385], ["S", "4e", 0.1191, 0.7004, 0.0651], ["S", "4e", 0.216, 0.2029, 0.1333], ["S", "4e", 0.307, 0.6853, 0.8547], ["S", "4e", 0.407, 0.1877, 0.9356], ["S", "4e", 0.4491, 0.5197, 0.1857]]}}, "values": {"volume_Å3_per_atom": 22.95, "density_g_per_cm3": 3.09, "formation_energy_eV_per_atom": -0.929, "band_gap_eV": 2.78, "least_direct_gap_eV": 2.84, "magnetic_order_without_4f_moments": "none"}, "measured": ["Measured at an unlisted temperature: a = 11.579 Å, b = 7.299 Å, c = 11.072 Å and β = 111.30° (Goh et al., Journal of Solid State Chemistry 160, 195, 2001; COD 1526110). The relaxed volume is 5.3% larger. In the measured cell, the relaxed fractional coordinates put every atom within 0.17 Å of its measured place."], "notes_on_the_results": {"notes": ["Relaxed NaSmP₂S₆: space group P2_1/c, 40 atoms in the primitive cell, 22.95 Å³ per atom, 3.09 g/cm³", "Neighbours: Na has 7 S at 2.99 to 3.32 Å [1 more S at 3.74 Å]. Sm has 9 S at 2.91 to 3.37 Å. P1 and P2 have 3 S at 2.01 to 2.06 Å and 1 P at 2.23 Å. S1 has 1 P at 2.01 Å, 2 Na at 2.99 and 3.01 Å and 1 Sm at 3.37 Å. S2 has 1 P at 2.02 Å, 1 Sm at 2.91 Å and 1 Na at 3.19 Å. S3 has 1 P at 2.03 Å, 1 Sm at 2.91 Å and 2 Na at 3.00 and 3.26 Å. S4 and S5 have 1 P at 2.04 to 2.05 Å, 2 Sm at 2.93 to 3.21 Å and 1 Na at 2.99 to 3.32 Å. S6 has 1 P at 2.06 Å and 2 Sm at 2.92 and 3.02 Å. The shortest Sm–P distance is 3.58 Å and Na–P 3.67 Å.", "Formation energy: −0.929 eV per atom, from bcc Na (space group Im-3m), rhombohedral Sm (space group R-3m), black P (space group Cmce; measured enthalpies usually start from red P or else from white P, which lies higher) and orthorhombic S₈ (space group Fddd).", "Magnetism: no moments survive from a start with parallel spins. Sm's 4f moment is left out, since its 4f electrons are held in the core.", "Band gap (PBE): 2.78 eV, indirect, from a point near k = (0.31, 0.31, −0.4) to Γ. The least direct gap is 2.84 eV, at Γ. Here k is in the reciprocal axes of the conventional cell."]}, "run_times": {"this_calculation": ["The learned potential PET-OMat, first guess at the structure, which DFT may not use (40 atoms): 16 s on 4 vCPUs (AMD EPYC).", "VASP, PBE single point, 2 runs (40 atoms): 99 s (9 k-points, spin-polarised, light settings) and 2.5 min (24 k-points) on 32 vCPUs (AMD EPYC).", "The learned potential PET-OMat, finite-difference Hessian to precondition DFT's relaxation (40 atoms): 16 s on 4 vCPUs (AMD EPYC).", "VASP, PBE relaxation (40 atoms, 9 k-points, 4 steps): 3.4 min on 32 vCPUs (AMD EPYC).", "VASP, PBE single point with band energies (40 atoms, 12 k-points, bands at 108 k-points): 9.5 min on 32 vCPUs (Intel Xeon).", "Together these used 9.1 vCPU-hours."]}}